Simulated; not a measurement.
{"formula": "ScCu2", "space_group": "I4/mmm", "property": "relaxed structure and ground state", "method": {"name": "optB86b-vdW", "program": "VASP 6.6.1", "in_general": "The crystal is relaxed with density functional theory in VASP, a plane-wave PAW code, using optB86b-vdW, a nonlocal van der Waals functional, with spin. DFT starts from a learned potential's guess (PET-MAD or PET-OMat) where that lies near the starting structure, and from the starting structure too where the guess goes far. A few collinear magnetic orders are tried wherever a moment survives, and the relaxation keeps the starting symmetry unless such an order lowers it. All this is at 0 K, for perfectly ordered crystals, without zero-point energy, spin–orbit coupling or a Hubbard U. VASP gives the energies, forces and stresses, and our own optimiser moves the atoms and the cell, with the stress corrected for the finite cutoff."}, "structure": {"cell": {"a": 3.284, "c": 8.275}, "sites": [["Sc", "2a", 0, 0, 0], ["Cu", "4e", 0, 0, 0.3271]], "relaxed_in": "optB86b-vdW", "starting_structure": "a calculated one from the Materials Project", "before_relaxation": {"space_group": "I4/mmm", "cell": {"a": 3.276, "c": 8.326}, "sites": [["Sc", "2a", 0, 0, 0], ["Cu", "4e", 0, 0, 0.3262]]}}, "values": {"volume_Å3_per_atom": 14.87, "density_g_per_cm3": 6.4, "formation_energy_eV_per_atom": -0.284, "band_gap_eV": 0.0, "magnetic_order": "none"}, "notes_on_the_results": {"notes": ["Relaxed ScCu₂: space group I4/mmm, 3 atoms in the primitive cell, 14.87 Å³ per atom, 6.40 g/cm³", "Neighbours: Sc has 10 Cu (2 at 2.71 and 8 at 2.73 Å) and 4 Sc at 3.28 Å. Cu has 5 Cu (4 at 2.65 and 1 at 2.86 Å) and 5 Sc (1 at 2.71 and 4 at 2.73 Å).", "Formation energy: −0.284 eV per atom, from hcp Sc (space group P6_3/mmc) and fcc Cu (space group Fm-3m).", "Magnetism: no moments. No lower state came from starting with parallel spins.", "Band gap (optB86b-vdW): none, so it is a metal. The density of states at the Fermi level, averaged over about 0.1 eV, is 0.39 per eV per atom."]}, "run_times": {"this_calculation": ["VASP, optB86b-vdW single point, 3 runs (3 atoms, light settings): from 21 s (512 k-points) to 39 s (512 k-points, spin-polarised) on 16 vCPUs (Intel Xeon), summing to 87 s.", "The learned potential PET-OMat, finite-difference Hessian to precondition DFT's relaxation, 2 runs (3 atoms): 8 to 9 s each on 4 vCPUs (Intel Xeon).", "VASP, optB86b-vdW relaxation, 2 runs (3 atoms, 3 steps): 76 s (512 k-points) and 2.9 min (3,087 k-points) on 16 vCPUs (Intel Xeon).", "VASP, optB86b-vdW single point with band energies (3 atoms, 972 k-points, bands at 210 k-points): 44 s on 16 vCPUs (AMD EPYC).", "Together these used 1.7 vCPU-hours."]}}